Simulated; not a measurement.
{"formula": "NdAlO3", "space_group": "R-3c", "property": "electric field gradients and quadrupole couplings", "method": {"name": "r²SCAN", "program": "our DFT code", "known_error": "In our tests on 74 crystals, 83 quadrupole couplings of various elements lay typically 10% from the measured ones, and within 25% four times in five, though small ones can be far off."}, "notes": ["The gradients are for atoms at rest. Vzz is the tensor's principal value of largest size. A coupling is the size of eQVzz/h, for the isotope's tabulated quadrupole moment Q (Stone, IAEA, INDC(NDS)-0833, 2021).", "Any hyperfine field from the 4f moments of Nd is left out.", "The remaining notes are on the crystal's structure and ground state.", "Nd is calculated as trivalent, with its 4f electrons held in the core, so their moment and levels are left out. Its PAW file is pslibrary's, regenerated with an added f projector that was set by agreement with VASP.", "The gap in r²SCAN is usually too narrow, but the 4f levels that are left out, above all Pr's and Tb's, can really lie inside a wide gap, and make the real one narrower still."], "values": {"sites": {"Nd": {"Vzz_1e21_V_per_m2": null}, "Al": {"Vzz_1e21_V_per_m2": 0.189, "asymmetry": 0.0, "Vzz_axis": "along c", "isotope": "27Al", "quadrupole_coupling_size_MHz": 0.668, "highest_NQR_line_MHz": 0.201}, "O": {"Vzz_1e21_V_per_m2": 2.07, "asymmetry": 0.53, "isotope": "17O", "quadrupole_coupling_size_MHz": 1.28, "highest_NQR_line_MHz": 0.366}}}, "structure": {"cell": {"a": 5.335, "c": 12.914}, "sites": [["Nd", "6a", 0, 0, 0.25], ["Al", "6b", 0, 0, 0], ["O", "18e", 0.4514, 0, 0.25]], "relaxed_in": "r²SCAN", "starting_structure": "a calculated one from the Materials Project"}, "ground_state": {"method": "r²SCAN", "program": "our DFT code", "energy_above_hull_meV_per_atom": 0, "magnetic_order_without_4f_moments": "none"}, "notes_on_the_results": {"notes": ["In 10²¹ V/m², Vzz comes out as +6.41 (asymmetry 0.00) at Nd. That isn't given as a value, since the 4f electrons are frozen as a round shell, which leaves out their own gradient.", "By Löwdin's projections, Al's p orbital along the axis of Vzz holds 0.46 electrons, and the two across it 0.46 each on average. These counts move charge from anions to cations, so they compare only between sites with like neighbours, and to about 0.03 electron. In our tests an imbalance of under 0.2 electron followed the gradient poorly."]}, "run_times": {"this_property": ["Our DFT code, r²SCAN single point with electric field gradients (10 atoms, 7×7×7 k-mesh): 6 s on 4 vCPUs (AMD EPYC).", "Our DFT code, r²SCAN single point (10 atoms, 7×7×7 k-mesh): 6 s on 4 vCPUs (AMD EPYC).", "Together these used 48 vCPU-seconds."]}}